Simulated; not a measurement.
{"formula": "SnS2", "space_group": "I-42d", "property": "orbital make-up of the electronic states", "method": {"name": "r²SCAN+rVV10, with Löwdin's projections of the states", "program": "our DFT code", "known_error": "In our tests on 61 crystals, our DFT code and VASP agreed within 0.05 eV on a centre and 1 point on a share nine times in ten, but another choice of orbitals often changes a share by 10 to 60% of itself, and typically moves a centre by 0.1 eV, or by 0.3 for an early metal's d and 0.7 for a metal's p."}, "notes": ["Our DFT code projects the states on free atoms' orbitals, made orthogonal by Löwdin's method, and our own script averages over energy, so counts and shares are approximate.", "A shell's centre is the mean energy of the middle 80% of its filled states, over all its element's atoms, and its marks are the means around their 10% and 90% points. Its count includes its share of the bonds, so a formally empty shell has one too.", "Energies are from the valence-band top, and states are counted down to −17 eV. A shell may have gaps between its marks, so its centre is a mean and needn't be a level. Weight in a distant band can pull a mark far out, and the centre too.", "The shares of the highest filled and the lowest empty state are means over any states that are degenerate with them. Those within 0.3 eV can differ, since a flatter band nearby can outweigh that state.", "The rest of the states lies in shells that aren't named, such as most elements' outer s, or in no orbital, as between the atoms.", "These states are calculated without spin–orbit coupling, which would split Sn 5p.", "The remaining notes are on the crystal's structure and ground state.", "The gap in r²SCAN+rVV10 is typically 20 to 30% too narrow, by our tests."], "values": {"filled_shells": {"Sn 5s": {"electrons_per_atom": 1.2, "centre_eV": -8.07, "lower_mark_eV": -13.3, "upper_mark_eV": -5.1}, "Sn 5p": {"electrons_per_atom": 2.0, "centre_eV": null, "lower_mark_eV": null, "upper_mark_eV": -1.8}, "S 3p": {"electrons_per_atom": 4.6, "centre_eV": -1.9, "lower_mark_eV": -5.0, "upper_mark_eV": -0.3}}, "shares_within_0.3_eV_of_the_valence_band_top_percent": {"S 3p": 97, "Sn 5p": 1, "the rest": 2}, "shares_within_0.3_eV_of_the_conduction_band_bottom_percent": {"S 3p": 49, "Sn 5s": 38, "Sn 5p": 1, "the rest": 12}, "shares_of_the_highest_filled_state_percent": {"S 3p": 97, "the rest": 2}, "shares_of_the_lowest_empty_state_percent": {"S 3p": 47, "Sn 5s": 40, "the rest": 13}}, "structure": {"cell": {"a": 5.611, "c": 10.301}, "sites": [["Sn", "4a", 0, 0, 0], ["S", "8d", 0.2629, 0.25, 0.125]], "relaxed_in": "r²SCAN+rVV10", "starting_structure": "a calculated one from the Open Quantum Materials Database"}, "ground_state": {"method": "r²SCAN+rVV10", "program": "our DFT code", "energy_above_hull_meV_per_atom": 108, "magnetic_order": "none"}, "notes_on_the_results": {"notes": ["Part of Sn 5p lies far down, among the s bands, which pull its lower mark down to −12.3 eV, and can pull its centre too, which comes out at −5.35 eV, so neither is given as a value.", "The remaining notes are on the crystal's structure and ground state.", "The crystal lies 108 meV per atom above another structure of this formula, a measured one (COD 7038079) in space group P-3m1."]}, "run_times": {"this_property": ["Our DFT code, r²SCAN+rVV10 single point with density of states (6 atoms, 5×5×5 k-mesh, 11×11×11 k-mesh for the density of states): 11 s on 16 vCPUs (AMD EPYC)."]}}